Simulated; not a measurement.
{"formula": "Fe7Co", "space_group": "Im-3m", "property": "Raman spectrum", "method": {"name": "harmonic modes at Γ, from force constants by displacements in r²SCAN", "program": "The DFT code, with our own scripts for the modes and their symmetries", "known_error": "In our tests on 8 metals, half of 23 measured Raman lines were met within 2.1%, but three were 13 to 15% off."}, "notes": ["Scattering by magnons is left out.", "The k-points can move a metal's low modes far: in our tests a denser mesh raised one by half in one metal, and made a large imaginary one real in another.", "The remaining notes are on the crystal's structure and ground state.", "r²SCAN puts the magnetic metals Cr, Fe and Co too low in energy beside many of their compounds, so one that has been made can seem unstable, most of all where that element is among its competing phases.", "r²SCAN can give a metal moments that are too large, or that the real one lacks, and can choose the wrong order."], "values": {"lines_allowed_by_symmetry": 0, "strongest_line_cm-1": null, "strongest_line_percent_of_area": null, "strongest_line_efficiency_1e-9_per_cm_per_sr": 0, "total_efficiency_1e-9_per_cm_per_sr": 0, "lines": [], "optical_modes_by_where_symmetry_allows_them": {"infrared": "4T1u", "neither Raman nor infrared": "A2u + Eu + 2T2u"}}, "structure": {"cell": {"a": 5.694}, "sites": [["Fe", "6b", 0, 0.5, 0.5], ["Fe", "8c", 0.25, 0.25, 0.25], ["Co", "2a", 0, 0, 0]], "relaxed_in": "r²SCAN", "starting_structure": "a calculated one from the Materials Project"}, "ground_state": {"method": "r²SCAN", "program": "dft", "energy_above_hull_meV_per_atom": 8, "magnetic_order": "ferromagnetic"}, "notes_on_the_results": {"notes": ["There is no first-order Raman line. Weaker scattering by pairs of phonons isn't calculated.", "A separate calculation of its harmonic spectrum, by frozen waves, found no imaginary mode at its own wavevectors."]}, "run_times": {"this_property": ["r²SCAN finite-difference Γ-point phonons with their ground state (8 atoms, 10×10×10 k-mesh, spin-polarised): 2.5 min on 16 vCPUs (AMD EPYC)."]}}